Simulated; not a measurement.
{"series": "SiF2* → SiF* + F* on C54-TiSi₂(111)", "what_changes": "the layer that covers the face", "about": "These values are gathered from the members' own records, and the series may have further members that aren't given here. A pair of members is compared in the methods that have both. The methods disagree on it if two put it in opposite orders, each by more than any stated margin, and it's otherwise too close to tell if one is within that margin. Signs are counted likewise. A percentage is null where the mean size is within the margin. Agreement between methods doesn't show that they're right.", "quantities": [{"quantity": "the top above the free molecule, in eV", "methods_and_checks": ["Plane-wave PAW DFT. rev-vdW-DF2 made the structures and vibrations, from starts that learned potentials proposed, and r²SCAN+rVV10, optB88-vdW and RPBE are single points on those structures. optB88-vdW is close kin to rev-vdW-DF2, so their agreement shows little. RPBE has no dispersion, so it binds large fragments too weakly, to the slab and to each other. A star marks what is adsorbed. Energies are electronic, with no zero-point energy unless they say so. PET-MAD ran with D3 dispersion. A covered cell keeps its whole layer, and no barrier to getting through that is counted. Against 15 barriers of small molecules on Ru, Rh, Ir and NiAl, derived from measurements (three are those of functionals that match molecular beams, one of them RPBE), the mean absolute error was 0.41 eV (46% of the mean size) in rev-vdW-DF2, 0.50 (55%) in r²SCAN+rVV10, 0.35 (39%) in optB88-vdW and 0.16 (18%) in RPBE. On average rev-vdW-DF2 put the 7 from the gas 0.56 eV (77%) too low, the 5 splittings on the surface 0.29 eV (31%) too low and the 3 recombinations 0.28 eV (22%) too high. In rev-vdW-DF2, 29 differences between them of over 0.2 eV (0.87 on average) were 58% off, and 86% had the right sign. So rev-vdW-DF2 missed our pass mark (0.2 eV and 25%, with differences under 50% off and 85% right in sign). RPBE met it. Trends between faces are barely tested. No measured case had a halogen, a precursor or a large ligand, or was on Mo or a silicide. That check is of clean faces. Among spectators only two values were checked, water's binding among O on Ru and CO's barrier to burning among O on Rh (with 0.44 of a layer, against the measured 0.5), and the mean absolute error was 0.18 eV (20% of the mean size) in rev-vdW-DF2, 0.33 (37%) in r²SCAN+rVV10, 0.18 (21%) in optB88-vdW and 0.27 (30%) in RPBE. These are too few for a pass."], "members": [{"member": "none", "rev-vdW-DF2": -0.79, "r²SCAN+rVV10": -0.99, "optB88-vdW": -0.69, "RPBE": -0.13}, {"member": "Si*, 24 in the cell, or 17.6 a nm²", "note": "Its own record lists doubts. ", "rev-vdW-DF2": -1.03, "r²SCAN+rVV10": -1.3, "optB88-vdW": -1.24, "RPBE": -0.43}], "agreement": {"margin": 0.05, "all methods but RPBE": {"on_each_member's_sign": {"agree": 2, "disagree": 0}, "on_each_pair's_order": {"agree": 1, "disagree": 0}}, "all methods": {"on_each_member's_sign": {"agree": 2, "disagree": 0}, "on_each_pair's_order": {"agree": 1, "disagree": 0}}, "r²SCAN+rVV10 against rev-vdW-DF2": {"on_each_member's_sign": {"agree": 2, "disagree": 0}, "on_each_pair's_order": {"agree": 1, "disagree": 0}, "mean_difference": -0.235, "mean_absolute_difference_as_percent_of_the_mean_size": 25.8, "mean_absolute_difference_in_changes_between_members_as_percent_of_their_mean_size": 29.2}, "optB88-vdW against rev-vdW-DF2": {"on_each_member's_sign": {"agree": 2, "disagree": 0}, "on_each_pair's_order": {"agree": 1, "disagree": 0}, "mean_difference": -0.055, "mean_absolute_difference_as_percent_of_the_mean_size": 17.0, "mean_absolute_difference_in_changes_between_members_as_percent_of_their_mean_size": 129.2}, "RPBE against rev-vdW-DF2": {"on_each_member's_sign": {"agree": 2, "disagree": 0}, "on_each_pair's_order": {"agree": 1, "disagree": 0}, "mean_difference": 0.63, "mean_absolute_difference_as_percent_of_the_mean_size": 69.2, "mean_absolute_difference_in_changes_between_members_as_percent_of_their_mean_size": 25.0}}}]}